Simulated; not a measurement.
{"formula": "TaNb6W3", "space_group": "P2_1/m", "property": "plasma frequency and Fermi velocity", "method": {"name": "r²SCAN", "program": "The DFT code and BoltzTraP2 26.3.1", "known_error": "In our tests on 28 metals, its plasma frequencies missed the measured ones by 13% in the median and were mostly too high, most of all in the magnets Fe and FeSn, at 1.7 and 2.6 times the measured."}, "notes": ["The sums over the Fermi surface are at 300 K, without spin–orbit coupling. The plasma frequency is Drude's, unscreened. All electrons are taken to have one mean free path λ, which isn't calculated. Correlations that make electrons heavier are left out."], "caution": "Some of these results are doubtful; see the notes after them.", "values": {"plasma_frequency_eV": 5.91, "rms_fermi_velocity_1e5_m_per_s": 4.92, "resistivity_times_mean_free_path_1e-16_ohm_m2": 7.62, "lowest_plasma_frequency_eV": 5.75, "highest_plasma_frequency_eV": 6.03, "resistivity_times_mean_free_path_along_best_axis_1e-16_ohm_m2": 7.24, "resistivity_times_mean_free_path_along_worst_axis_1e-16_ohm_m2": 8.37}, "structure": {"cell": {"a": 7.976, "b": 4.59, "c": 9.787, "beta": 105.29}, "sites": [["Ta", "2e", 0.0484, 0.25, 0.4032], ["Nb", "2e", 0.1595, 0.25, 0.7053], ["Nb", "2e", 0.3541, 0.25, 0.2992], ["Nb", "2e", 0.5492, 0.25, 0.9013], ["Nb", "2e", 0.7413, 0.25, 0.4964], ["Nb", "2e", 0.8521, 0.25, 0.797], ["Nb", "2e", 0.9458, 0.25, 0.0975], ["W", "2e", 0.2506, 0.25, 0.0011], ["W", "2e", 0.4497, 0.25, 0.6003], ["W", "2e", 0.6497, 0.25, 0.1988]], "relaxed_in": "r²SCAN", "starting_structure": "a calculated one from the Alexandria database"}, "ground_state": {"method": "r²SCAN", "program": "dft", "energy_above_hull_meV_per_atom": 30, "magnetic_order": "none"}, "notes_on_the_results": {"notes": ["The plasma frequency is 6.03 eV at 7° from a, 5.94 along b and 5.75 at 7° from the normal to the ab plane, with a root mean square of 5.91. On their own k-mesh, these sums have 0.95 states per eV and atom at the Fermi level.", "The resistivity times λ is 7.24 × 10⁻¹⁶ Ω m² along b, 7.36 at 4° from a and 8.37 at 4° from the normal to the ab plane, with a harmonic mean of 7.62.", "These figures aren't quite converged: between the two densest k-meshes that were used, the lowest, the middle and the highest plasma frequency differ by 0.28, 0.32 and 0.23 eV, and their root mean square by 5%.", "A check of the slopes at some points suggests that the interpolation makes the plasma frequency about 5% too low."]}, "run_times": {"this_property": ["r²SCAN single point with band energies, 29 runs (20 atoms, 140 k-points): from 20 s (bands at 63 k-points) to 1.9 min (bands at 671 k-points) on 16 vCPUs, summing to 32 min.", "BoltzTraP2, band interpolation and Boltzmann transport, 4 runs (20 atoms): from 3 s (18 bands, 63 irreducible k-points) to 16 s (19 bands, 1,245 irreducible k-points) on 4 vCPUs (AMD EPYC), summing to 32 s.", "BoltzTraP2, band interpolation and Boltzmann transport, 2 runs (20 atoms, 19 bands): 33 s (3,321 irreducible k-points) and 4.4 min (9,389 irreducible k-points) on 32 vCPUs (AMD EPYC).", "Together these used 11 vCPU-hours."]}}